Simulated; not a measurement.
{"formula": "InPO4", "space_group": "Cmcm", "property": "elastic stiffness", "method": {"name": "r²SCAN, from the stresses under strains of about 1% with the atoms relaxed, at 0 K", "program": "dft", "known_error": "In our tests of r²SCAN on semiconductors and insulators without moments, the bulk modulus was typically 6% from the measured one (167 crystals), and the shear modulus 4%, mostly too high (57)."}, "notes": ["The constants are the independent ones, in Voigt's notation, with x along a and y in the plane of a and b.", "The first three moduli are a polycrystal's, as Hill's means of Reuss's and Voigt's bounds, and they give the sound speeds and the Debye temperature. The hydrostatic bulk modulus is a single crystal's, in the limit of zero pressure. The minimum conductivity is Cahill's estimate of what vibrations alone would carry in the same solid fully disordered, at high temperature, and isn't the crystal's.", "An elastically stable crystal can still have unstable vibrations.", "The remaining notes are on the crystal's structure and ground state.", "The gap in r²SCAN is typically 20 to 30% too narrow, by our tests."], "structure": {"cell": {"a": 5.334, "b": 8.029, "c": 6.813}, "sites": [["In", "4a", 0, 0, 0], ["P", "4c", 0, 0.3528, 0.25], ["O", "8f", 0, 0.2537, 0.0609], ["O", "8g", 0.239, 0.4666, 0.25]], "relaxed_in": "r²SCAN", "starting_structure": "a measured one from the Crystallography Open Database"}, "values": {"bulk_modulus_GPa": 101, "shear_modulus_GPa": 57.9, "young_modulus_GPa": 146, "poisson_ratio": 0.26, "elastically_stable": true, "elastic_constants_GPa": {"C11": 264, "C12": 68.5, "C13": 87.5, "C22": 129, "C23": 48.8, "C33": 165, "C44": 61.8, "C55": 73.0, "C66": 45.6}, "density_g_per_cm3": 4.78, "hydrostatic_bulk_modulus_GPa": 94.2, "bulk_modulus_bounds_GPa": [94.2, 107], "shear_modulus_bounds_GPa": [56.2, 59.6], "universal_anisotropy_index": 0.44, "bulk_over_shear_modulus": 1.74, "young_moduli_along_x_y_z_GPa": [202, 106, 129], "linear_compressibilities_along_x_y_z_per_TPa": [1.02, 5.78, 3.82], "longitudinal_sound_speed_km_per_s": 6.1, "transverse_sound_speed_km_per_s": 3.48, "mean_sound_speed_km_per_s": 3.87, "debye_temperature_K": 501, "minimum_lattice_thermal_conductivity_W_per_m_K": 1.4}, "measured": ["Measured: bulk modulus 97 GPa (powder, synchrotron XRD in a diamond anvil cell).", "Measured: density 4.9 g/cm³.", "Measured: density 4.91 g/cm³ (orthorhombic, calculated from lattice parameters).", "Measured: density 4.828 g/cm³ (orthorhombic)."], "ground_state": {"method": "r²SCAN", "program": "dft", "energy_above_hull_meV_per_atom": 0, "magnetic_order": "none"}, "run_times": {"this_property": ["r²SCAN relaxation in a fixed cell for the elastic constants, 7 runs (12 atoms, 144 k-points): from 6 s (1 step) to 14 s (7 steps) on 16 vCPUs (AMD EPYC), summing to 68 s."]}}